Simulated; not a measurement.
{"formula": "PuTaO6", "space_group": "C2/m", "property": "relaxed structure and formation energy", "method": {"name": "r²SCAN", "program": "dft", "known_error": "On compounds of Pa to Cm in our tests, with or without rVV10, it missed over 50 measured formation enthalpies by 0.07 to 0.08 eV per atom and 147 volumes by 2.2% on average."}, "notes": ["A learned potential took the relaxation's first steps, and DFT finished it. No distortion of lower symmetry was looked for, except any that an order of spins or orbitals brings, so the crystal may be unstable against one.", "The values with spin–orbit coupling rest on a further run, with no atom moved and the spins started along c. All the others leave it out. With Pa to Cm we haven't tested the coupling's effect on the formation energy against measurement, and it can differ much between functionals and between programs.", "The hull is built from a list of measured and predicted phases of these elements, in the same method. Most of those were relaxed by a learned potential and then loosely by DFT, which in a few left the potential's cell as it was.", "In our tests the cohesive energies of 22 transition metals missed by 0.4 eV per atom on average, and a compound carries its elements' errors in proportion.", "In our tests the cohesive energies of Th to Cm missed by up to 1 eV per atom.", "The density takes Pu's mass number as 244.", "A label such as O1 counts that element's sites, in the structure's order.", "Our list of phases has no other structure of this formula, so none was compared.", "A partly filled 5f shell has several states in r²SCAN, and a calculation can end in one that is up to 0.1 eV per atom above the lowest, with another gap and another ranking of the magnetic orders.", "The moments on plutonium are the spins alone, without the orbital moment, which opposes the spin and is usually as large or larger. The real moments on plutonium, and their order, may be quite different, or they may vanish.", "Plutonium has no stable isotope, so this crystal is radioactive.", "Its gap is called direct or indirect in the zone of the magnetic cell, which is twice as large as the crystal's primitive cell and folds its bands. r²SCAN puts the filled 5f levels of plutonium too high and the empty ones too low, so the real gap may be much wider than r²SCAN's, as it was by 1.5 to 2 eV in our tests of three dioxides.", "With spin–orbit coupling a gap in r²SCAN is usually too narrow, so it needn't be nearer the real one than the gap without.", "r²SCAN can choose the wrong magnetic order, or give one to a crystal that really has none."], "structure": {"cell": {"a": 9.434, "b": 5.594, "c": 5.441, "beta": 125.31}, "sites": [["Pu", "2a", 0, 0, 0], ["Ta", "2d", 0, 0.5, 0.5], ["O", "4i", 0.2511, 0, 0.3379], ["O", "8j", 0.0438, 0.2514, 0.7923]], "relaxed_in": "r²SCAN", "before_relaxation": {"source": "a calculated one from the Alexandria database", "space_group": "C2/m", "cell": {"a": 9.72, "b": 5.651, "c": 5.613, "beta": 125.26}, "sites": [["Pu", "2a", 0, 0, 0], ["Ta", "2d", 0, 0.5, 0.5], ["O", "4i", 0.2516, 0, 0.2945], ["O", "8j", 0.0214, 0.2516, 0.7697]]}}, "values": {"formation_energy_eV_per_atom": -2.534, "energy_above_hull_meV_per_atom": 190, "cohesive_energy_eV_per_atom": 6.06, "band_gap_eV": 1.36, "gap_is_direct": false, "least_direct_gap_eV": 1.38, "density_g_per_cm3": 7.38, "volume_Å3_per_atom": 14.64, "magnetic_order": "antiferromagnetic", "kind_of_order_is_decided_in_this_method": true, "net_moment_μB_per_formula_unit": 0.0, "formation_energy_with_spin_orbit_eV_per_atom": -2.612, "band_gap_with_spin_orbit_eV": 1.2, "dimensions_of_bonding": 3, "is_polar": false, "nearest_neighbours_Å": {"Ta–O": 1.97, "Pu–O": 1.99}, "neighbours": {"Pu": "6 O at 1.99 Å [PuO₆ octahedron]", "Ta": "6 O at 1.97 Å [TaO₆ octahedron]", "O1": "1 Ta at 1.97 Å and 1 Pu at 1.99 Å", "O2": "1 Ta at 1.97 Å and 1 Pu at 1.99 Å"}, "shortest_distances_of_other_pairs_Å": {"Pu–Ta": 3.85}, "lowest_mixture_of_other_formulas": [{"formula": "PuTa3O10", "space_group": "Fddd", "share_of_atoms": 0.583, "formation_energy_eV_per_atom": -3.127, "structure_is_by_analogy": true}, {"formula": "PuO2", "space_group": "Fm-3m", "share_of_atoms": 0.25, "formation_energy_eV_per_atom": -3.581, "structure_is_from": "the Materials Project"}, {"formula": "O2", "space_group": "C2/m", "share_of_atoms": 0.167, "formation_energy_eV_per_atom": -0.028, "structure_is_from": "the Materials Project"}], "energy_above_that_mixture_meV_per_atom": 190}, "notes_on_the_results": {"notes": ["Through its 6 O, Pu shares corners with 6 Ta. Through its 6 O, Ta shares corners with 6 Pu.", "The formation energy is relative to distorted δ-Pu (not its usual form, antiferromagnetic in r²SCAN, unlike the real metal), bcc Ta and O₂ molecules."]}, "run_times": {"relaxation_and_ground_state": ["The learned potential PET-OMat, first guess at the structure, which DFT may not use (8 atoms): 12 s on 4 vCPUs (AMD EPYC).", "r²SCAN single point, 11 runs: from 5 s (8 atoms, 48 k-points, light settings) to 25 s (16 atoms, 32 k-points, spin-polarised, light settings) on 4 vCPUs (Intel Xeon), summing to 2.8 min.", "r²SCAN single point, 9 runs (spin-polarised): from 7 s (16 atoms, 30 k-points, light settings) to 25 s (16 atoms, 192 k-points) on 16 vCPUs, summing to 2.4 min.", "r²SCAN relaxation (8 atoms, 4×4×4 k-mesh, spin-polarised, 9 steps): 1.8 min on 4 vCPUs (Intel Xeon).", "r²SCAN single point with band energies, 2 runs (16 atoms, 192 k-points, spin-polarised): 31 s (bands at 17 k-points) and 33 s (bands at 78 k-points) on 16 vCPUs (Intel Xeon).", "r²SCAN single point with band energies (16 atoms, 30 k-points, bands at 9 k-points, spin-polarised): 33 s on 4 vCPUs (Intel Xeon).", "r²SCAN+SOC single point with band energies, 2 runs (16 atoms, 30 k-points): 58 s (bands at 9 k-points) and 4.3 min (with a search for the band edges over many further k-points) on 16 vCPUs (Intel Xeon).", "Together these used 2.7 vCPU-hours."]}}